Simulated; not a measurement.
{"series": "On fluorinated wurtzite ZnO(10-10), with 11.9 F per nm², SiL₄ hands one L to one Zn atom, and leaves with one of the surface's halogen atoms", "what_changes": "the ligand L", "about": "These values are gathered from the members' own records, and the series may have further members that aren't given here. A pair of members is compared in the methods that have both. The methods disagree on it if two put it in opposite orders, each by more than any stated margin, and it's otherwise too close to tell if one is within that margin. Signs are counted likewise. A percentage is null where the mean size is within the margin. Agreement between methods doesn't show that they're right.", "quantities": [{"quantity": "the barrier from the lowest earlier minimum on the surface to the saddle, in eV", "methods_and_checks": ["A model of a step in thermal atomic layer etching. Materials and reagents are varied systematically, so this pair needn't be a known or workable etch. A star marks what is bound to the surface. Each gas is the one written molecule, though some would condense or form dimers, as those of Al and Ga do strongly. Plane-wave PAW DFT on slabs in the DFT code, with no zero-point terms. A learned potential proposed the structures, r²SCAN+rVV10 converged them, and any other method is a single point on those. This sort missed our check against the temperatures at which chlorosilanes begin to exchange Cl for F on fluoride powders, which tests only an order. Over 14 cases, the path's highest point over the free reagent in r²SCAN+rVV10 put 16 of 22 like pairs (73%) in the measured order, where the mark was 75% and chance gives 50%. No other reagent or sort of surface was tested. Si(CH₃)₄, which doesn't react, lay above SiCl₄ on 5 of the 5 fluorides that have both values, where the mark was 5 of 6. No single step's measured barrier was found. RPBE has no dispersion term, so can put a state that dispersion binds, as it does a large adsorbed molecule, far too high. The methods' agreement is therefore also counted without it. A search with twice the effort and another seed led DFT to a highest saddle or a product over 0.1 eV lower in 8 of 28 repeated cases (by up to 1.19 eV), and to another sort of outcome in 3. On bare oxides alone, it found a lower one in 4 of 7. "], "members": [{"member": "Br", "note": "F* + SiBr₄ → Br* + SiFBr₃. Si goes to a bridging F of the same Zn atom. It's on the prepared surface, which can rebuild to a lower form. Its own record lists a doubt.", "r²SCAN+rVV10": 0.38, "HSE06-D3(BJ)": 0.43, "rev-vdW-DF2": 0.44, "RPBE": 0.82, "ωB97M-V": 0.42}, {"member": "Cl", "note": "F* + SiCl₄ → Cl* + SiFCl₃. Si goes to a bridging F of the same Zn atom. It's on the prepared surface, which can rebuild to a lower form.", "r²SCAN+rVV10": 0.56, "HSE06-D3(BJ)": 0.61, "rev-vdW-DF2": 0.6, "RPBE": 0.84, "ωB97M-V": 0.6}, {"member": "H", "note": "F* + SiH₄ → H* + SiH₃F. Si goes to a bridging F of the same Zn atom. It's on the prepared surface, which can rebuild to a lower form. Its own record lists a doubt.", "r²SCAN+rVV10": 0.64, "HSE06-D3(BJ)": 0.65, "rev-vdW-DF2": 0.66, "RPBE": 0.8, "ωB97M-V": 0.72}, {"member": "I", "note": "F* + SiI₄ → I* + SiFI₃. Si goes to a bridging F of the same Zn atom. It's on the prepared surface, which can rebuild to a lower form. Its own record lists a doubt.", "r²SCAN+rVV10": 0.27, "HSE06-D3(BJ)": 0.31, "rev-vdW-DF2": 0.31, "RPBE": 0.63}], "agreement": {"margin": 0.03, "all methods but RPBE": {"on_each_member's_sign": {"agree": 4, "disagree": 0}, "on_each_pair's_order": {"agree": 6, "disagree": 0}}, "all methods": {"on_each_member's_sign": {"agree": 4, "disagree": 0}, "on_each_pair's_order": {"agree": 3, "disagree": 1, "too_close_to_tell": 2}}, "HSE06-D3(BJ) against r²SCAN+rVV10": {"on_each_member's_sign": {"agree": 4, "disagree": 0}, "on_each_pair's_order": {"agree": 6, "disagree": 0}, "mean_difference": 0.0375, "mean_absolute_difference_as_percent_of_the_mean_size": 8.1, "mean_absolute_difference_in_changes_between_members_as_percent_of_their_mean_size": 10.1}, "rev-vdW-DF2 against r²SCAN+rVV10": {"on_each_member's_sign": {"agree": 4, "disagree": 0}, "on_each_pair's_order": {"agree": 6, "disagree": 0}, "mean_difference": 0.04, "mean_absolute_difference_as_percent_of_the_mean_size": 8.6, "mean_absolute_difference_in_changes_between_members_as_percent_of_their_mean_size": 9.3}, "ωB97M-V against r²SCAN+rVV10": {"on_each_member's_sign": {"agree": 3, "disagree": 0}, "on_each_pair's_order": {"agree": 3, "disagree": 0}, "mean_difference": 0.0533, "mean_absolute_difference_as_percent_of_the_mean_size": 10.1, "mean_absolute_difference_in_changes_between_members_as_percent_of_their_mean_size": 15.4}, "RPBE against r²SCAN+rVV10": {"on_each_member's_sign": {"agree": 4, "disagree": 0}, "on_each_pair's_order": {"agree": 3, "disagree": 1, "too_close_to_tell": 2}, "mean_difference": 0.31, "mean_absolute_difference_as_percent_of_the_mean_size": 67.0, "mean_absolute_difference_in_changes_between_members_as_percent_of_their_mean_size": 71.3}}}, {"quantity": "the saddle's energy from the gas, in eV", "methods_and_checks": ["A model of a step in thermal atomic layer etching. Materials and reagents are varied systematically, so this pair needn't be a known or workable etch. A star marks what is bound to the surface. Each gas is the one written molecule, though some would condense or form dimers, as those of Al and Ga do strongly. Plane-wave PAW DFT on slabs in the DFT code, with no zero-point terms. A learned potential proposed the structures, r²SCAN+rVV10 converged them, and any other method is a single point on those. This sort missed our check against the temperatures at which chlorosilanes begin to exchange Cl for F on fluoride powders, which tests only an order. Over 14 cases, the path's highest point over the free reagent in r²SCAN+rVV10 put 16 of 22 like pairs (73%) in the measured order, where the mark was 75% and chance gives 50%. No other reagent or sort of surface was tested. Si(CH₃)₄, which doesn't react, lay above SiCl₄ on 5 of the 5 fluorides that have both values, where the mark was 5 of 6. No single step's measured barrier was found. RPBE has no dispersion term, so can put a state that dispersion binds, as it does a large adsorbed molecule, far too high. The methods' agreement is therefore also counted without it. A search with twice the effort and another seed led DFT to a highest saddle or a product over 0.1 eV lower in 8 of 28 repeated cases (by up to 1.19 eV), and to another sort of outcome in 3. On bare oxides alone, it found a lower one in 4 of 7. "], "members": [{"member": "Br", "note": "F* + SiBr₄ → Br* + SiFBr₃. Si goes to a bridging F of the same Zn atom. It's on the prepared surface, which can rebuild to a lower form. Its own record lists a doubt.", "r²SCAN+rVV10": -0.22, "HSE06-D3(BJ)": -0.24, "rev-vdW-DF2": 0.03, "RPBE": 1.28, "ωB97M-V": -0.17}, {"member": "Cl", "note": "F* + SiCl₄ → Cl* + SiFCl₃. Si goes to a bridging F of the same Zn atom. It's on the prepared surface, which can rebuild to a lower form.", "r²SCAN+rVV10": 0.02, "HSE06-D3(BJ)": 0.05, "rev-vdW-DF2": 0.23, "RPBE": 1.24, "ωB97M-V": 0.06}, {"member": "H", "note": "F* + SiH₄ → H* + SiH₃F. Si goes to a bridging F of the same Zn atom. It's on the prepared surface, which can rebuild to a lower form. Its own record lists a doubt.", "r²SCAN+rVV10": 0.28, "HSE06-D3(BJ)": 0.31, "rev-vdW-DF2": 0.43, "RPBE": 1.12, "ωB97M-V": 0.4}, {"member": "I", "note": "F* + SiI₄ → I* + SiFI₃. Si goes to a bridging F of the same Zn atom. It's on the prepared surface, which can rebuild to a lower form. Its own record lists a doubt.", "r²SCAN+rVV10": -0.44, "HSE06-D3(BJ)": -0.54, "rev-vdW-DF2": -0.2, "RPBE": 1.21}], "agreement": {"margin": 0.03, "all methods but RPBE": {"on_each_member's_sign": {"agree": 2, "disagree": 0, "too_close_to_tell": 2}, "on_each_pair's_order": {"agree": 6, "disagree": 0}}, "all methods": {"on_each_member's_sign": {"agree": 1, "disagree": 2, "too_close_to_tell": 1}, "on_each_pair's_order": {"agree": 1, "disagree": 4, "too_close_to_tell": 1}}, "HSE06-D3(BJ) against r²SCAN+rVV10": {"on_each_member's_sign": {"agree": 3, "disagree": 0, "too_close_to_tell": 1}, "on_each_pair's_order": {"agree": 6, "disagree": 0}, "mean_difference": -0.015, "mean_absolute_difference_as_percent_of_the_mean_size": 18.8, "mean_absolute_difference_in_changes_between_members_as_percent_of_their_mean_size": 18.3}, "rev-vdW-DF2 against r²SCAN+rVV10": {"on_each_member's_sign": {"agree": 2, "disagree": 0, "too_close_to_tell": 2}, "on_each_pair's_order": {"agree": 6, "disagree": 0}, "mean_difference": 0.212, "mean_absolute_difference_as_percent_of_the_mean_size": 88.5, "mean_absolute_difference_in_changes_between_members_as_percent_of_their_mean_size": 13.8}, "ωB97M-V against r²SCAN+rVV10": {"on_each_member's_sign": {"agree": 2, "disagree": 0, "too_close_to_tell": 1}, "on_each_pair's_order": {"agree": 3, "disagree": 0}, "mean_difference": 0.07, "mean_absolute_difference_as_percent_of_the_mean_size": 40.4, "mean_absolute_difference_in_changes_between_members_as_percent_of_their_mean_size": 16.0}, "RPBE against r²SCAN+rVV10": {"on_each_member's_sign": {"agree": 1, "disagree": 2, "too_close_to_tell": 1}, "on_each_pair's_order": {"agree": 1, "disagree": 4, "too_close_to_tell": 1}, "mean_difference": 1.3, "mean_absolute_difference_as_percent_of_the_mean_size": 542.7, "mean_absolute_difference_in_changes_between_members_as_percent_of_their_mean_size": 112.9}}}, {"quantity": "the adsorption energy, in eV", "methods_and_checks": ["A model of a step in thermal atomic layer etching. Materials and reagents are varied systematically, so this pair needn't be a known or workable etch. A star marks what is bound to the surface. Each gas is the one written molecule, though some would condense or form dimers, as those of Al and Ga do strongly. Plane-wave PAW DFT on slabs in the DFT code, with no zero-point terms. A learned potential proposed the structures, r²SCAN+rVV10 converged them, and any other method is a single point on those. This sort missed our check against the temperatures at which chlorosilanes begin to exchange Cl for F on fluoride powders, which tests only an order. Over 14 cases, the path's highest point over the free reagent in r²SCAN+rVV10 put 16 of 22 like pairs (73%) in the measured order, where the mark was 75% and chance gives 50%. No other reagent or sort of surface was tested. Si(CH₃)₄, which doesn't react, lay above SiCl₄ on 5 of the 5 fluorides that have both values, where the mark was 5 of 6. No single step's measured barrier was found. RPBE has no dispersion term, so can put a state that dispersion binds, as it does a large adsorbed molecule, far too high. The methods' agreement is therefore also counted without it. A search with twice the effort and another seed led DFT to a highest saddle or a product over 0.1 eV lower in 8 of 28 repeated cases (by up to 1.19 eV), and to another sort of outcome in 3. On bare oxides alone, it found a lower one in 4 of 7. "], "members": [{"member": "Br", "note": "F* + SiBr₄ → Br* + SiFBr₃. It's on the prepared surface, which can rebuild to a lower form. Its own record lists a doubt.", "r²SCAN+rVV10": -0.6, "HSE06-D3(BJ)": -0.67, "rev-vdW-DF2": -0.42, "RPBE": 0.46, "ωB97M-V": -0.6}, {"member": "Cl", "note": "F* + SiCl₄ → Cl* + SiFCl₃. It's on the prepared surface, which can rebuild to a lower form.", "r²SCAN+rVV10": -0.54, "HSE06-D3(BJ)": -0.56, "rev-vdW-DF2": -0.38, "RPBE": 0.41, "ωB97M-V": -0.53}, {"member": "H", "note": "F* + SiH₄ → H* + SiH₃F. It's on the prepared surface, which can rebuild to a lower form. Its own record lists a doubt.", "r²SCAN+rVV10": -0.36, "HSE06-D3(BJ)": -0.34, "rev-vdW-DF2": -0.23, "RPBE": 0.32, "ωB97M-V": -0.32}, {"member": "I", "note": "F* + SiI₄ → I* + SiFI₃. It's on the prepared surface, which can rebuild to a lower form. Its own record lists a doubt.", "r²SCAN+rVV10": -0.71, "HSE06-D3(BJ)": -0.85, "rev-vdW-DF2": -0.51, "RPBE": 0.58}], "agreement": {"margin": 0.03, "all methods but RPBE": {"on_each_member's_sign": {"agree": 4, "disagree": 0}, "on_each_pair's_order": {"agree": 6, "disagree": 0}}, "all methods": {"on_each_member's_sign": {"agree": 0, "disagree": 4}, "on_each_pair's_order": {"agree": 0, "disagree": 6}}, "HSE06-D3(BJ) against r²SCAN+rVV10": {"on_each_member's_sign": {"agree": 4, "disagree": 0}, "on_each_pair's_order": {"agree": 6, "disagree": 0}, "mean_difference": -0.0525, "mean_absolute_difference_as_percent_of_the_mean_size": 11.3, "mean_absolute_difference_in_changes_between_members_as_percent_of_their_mean_size": 47.7}, "rev-vdW-DF2 against r²SCAN+rVV10": {"on_each_member's_sign": {"agree": 4, "disagree": 0}, "on_each_pair's_order": {"agree": 6, "disagree": 0}, "mean_difference": 0.167, "mean_absolute_difference_as_percent_of_the_mean_size": 30.3, "mean_absolute_difference_in_changes_between_members_as_percent_of_their_mean_size": 20.7}, "ωB97M-V against r²SCAN+rVV10": {"on_each_member's_sign": {"agree": 3, "disagree": 0}, "on_each_pair's_order": {"agree": 3, "disagree": 0}, "mean_difference": 0.0167, "mean_absolute_difference_as_percent_of_the_mean_size": 3.3, "mean_absolute_difference_in_changes_between_members_as_percent_of_their_mean_size": 16.7}, "RPBE against r²SCAN+rVV10": {"on_each_member's_sign": {"agree": 0, "disagree": 4}, "on_each_pair's_order": {"agree": 0, "disagree": 6}, "mean_difference": 0.995, "mean_absolute_difference_as_percent_of_the_mean_size": 180.1, "mean_absolute_difference_in_changes_between_members_as_percent_of_their_mean_size": 174.8}}}, {"quantity": "the reaction energy, in eV", "methods_and_checks": ["A model of a step in thermal atomic layer etching. Materials and reagents are varied systematically, so this pair needn't be a known or workable etch. A star marks what is bound to the surface. Each gas is the one written molecule, though some would condense or form dimers, as those of Al and Ga do strongly. Plane-wave PAW DFT on slabs in the DFT code, with no zero-point terms. A learned potential proposed the structures, r²SCAN+rVV10 converged them, and any other method is a single point on those. This sort missed our check against the temperatures at which chlorosilanes begin to exchange Cl for F on fluoride powders, which tests only an order. Over 14 cases, the path's highest point over the free reagent in r²SCAN+rVV10 put 16 of 22 like pairs (73%) in the measured order, where the mark was 75% and chance gives 50%. No other reagent or sort of surface was tested. Si(CH₃)₄, which doesn't react, lay above SiCl₄ on 5 of the 5 fluorides that have both values, where the mark was 5 of 6. No single step's measured barrier was found. RPBE has no dispersion term, so can put a state that dispersion binds, as it does a large adsorbed molecule, far too high. The methods' agreement is therefore also counted without it. A search with twice the effort and another seed led DFT to a highest saddle or a product over 0.1 eV lower in 8 of 28 repeated cases (by up to 1.19 eV), and to another sort of outcome in 3. On bare oxides alone, it found a lower one in 4 of 7. "], "members": [{"member": "Br", "note": "F* + SiBr₄ → Br* + SiFBr₃. It's on the prepared surface, which can rebuild to a lower form. The surface after is in the lowest form that was found with the ligand on that atom, and not the path's own. r²SCAN+rVV10 chose that product, and in RPBE the path's own is lower. Its own record lists a doubt.", "r²SCAN+rVV10": -1.32, "rev-vdW-DF2": -1.2, "RPBE": -0.95, "HSE06-D3(BJ)": -1.34, "ωB97M-V": -1.3}, {"member": "Cl", "note": "F* + SiCl₄ → Cl* + SiFCl₃. It's on the prepared surface, which can rebuild to a lower form.", "r²SCAN+rVV10": -1.08, "HSE06-D3(BJ)": -1.08, "rev-vdW-DF2": -1.0, "RPBE": -0.88, "ωB97M-V": -1.05}, {"member": "H", "note": "F* + SiH₄ → H* + SiH₃F. It's on the prepared surface, which can rebuild to a lower form. The surface after is in the lowest form that was found with the ligand on that atom, and not the path's own. In that form the metal atom has moved by 4.3 Å, and the value includes that. In that form, 1 of the surface's own O has changed site. That state's energy includes this, on which the methods can differ much. Its own record lists a doubt.", "r²SCAN+rVV10": -0.31, "rev-vdW-DF2": -0.33, "RPBE": -0.48, "HSE06-D3(BJ)": -0.31, "ωB97M-V": -0.27}, {"member": "I", "note": "F* + SiI₄ → I* + SiFI₃. It's on the prepared surface, which can rebuild to a lower form. The surface after is in the lowest form that was found with the ligand on that atom, and not the path's own. r²SCAN+rVV10 chose that product, and in RPBE the path's own is lower. Its own record lists a doubt.", "r²SCAN+rVV10": -1.46, "rev-vdW-DF2": -1.34, "RPBE": -1.01, "HSE06-D3(BJ)": -1.49, "ωB97M-V": -1.45}], "agreement": {"margin": 0.03, "all methods but RPBE": {"on_each_member's_sign": {"agree": 4, "disagree": 0}, "on_each_pair's_order": {"agree": 6, "disagree": 0}}, "all methods": {"on_each_member's_sign": {"agree": 4, "disagree": 0}, "on_each_pair's_order": {"agree": 6, "disagree": 0}}, "rev-vdW-DF2 against r²SCAN+rVV10": {"on_each_member's_sign": {"agree": 4, "disagree": 0}, "on_each_pair's_order": {"agree": 6, "disagree": 0}, "mean_difference": 0.075, "mean_absolute_difference_as_percent_of_the_mean_size": 8.2, "mean_absolute_difference_in_changes_between_members_as_percent_of_their_mean_size": 12.5}, "HSE06-D3(BJ) against r²SCAN+rVV10": {"on_each_member's_sign": {"agree": 4, "disagree": 0}, "on_each_pair's_order": {"agree": 6, "disagree": 0}, "mean_difference": -0.0125, "mean_absolute_difference_as_percent_of_the_mean_size": 1.2, "mean_absolute_difference_in_changes_between_members_as_percent_of_their_mean_size": 3.0}, "ωB97M-V against r²SCAN+rVV10": {"on_each_member's_sign": {"agree": 4, "disagree": 0}, "on_each_pair's_order": {"agree": 6, "disagree": 0}, "mean_difference": 0.025, "mean_absolute_difference_as_percent_of_the_mean_size": 2.4, "mean_absolute_difference_in_changes_between_members_as_percent_of_their_mean_size": 2.7}, "RPBE against r²SCAN+rVV10": {"on_each_member's_sign": {"agree": 4, "disagree": 0}, "on_each_pair's_order": {"agree": 6, "disagree": 0}, "mean_difference": 0.213, "mean_absolute_difference_as_percent_of_the_mean_size": 28.5, "mean_absolute_difference_in_changes_between_members_as_percent_of_their_mean_size": 55.0}}}]}